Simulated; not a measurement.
{"material": "amorphous SiO₂/largely crystalline HfO₂ with an oxide layer of Sr", "family": "dipole layers between amorphous silica and largely crystalline hafnia", "design": {"dopant": "Sr", "codopant": null, "share": 50}, "added_cations_1e14_per_cm2": {"Sr": 7.26}, "method": "Learned potentials made this structure. NEP89 quenched the two films, and PET-MAD relaxed them, and then, with every mass set to 25 u, melted the middle of the stack at 5000 K, held it at 3200 K for 4.5 ps, cooled it to 1400 K in 9 ps and then to 100 K, and relaxed it. r²SCAN at 500 eV (PAW, Γ point, dipole correction) then relaxed it for up to 12 steps, towards 0.12 eV/Å. Atoms tagged 0 stayed where the potentials put them, and those tagged 2 moved as one body. The undoped stacks' and crystalline oxides' values were calculated beforehand in the DFT code, with the same PAW files. A threshold shift is the vacuum step of a blank, which is the same stack with a layer of HfO₂, less this stack's.", "check_against_measurements": "This method missed its check: for six elements, differences between mean shifts were 0.32 V off, where 0.25 was allowed and predicting no change gives 0.44. That supports a large change's direction, and not its size. The other quantities are unchecked. Measured with Sr alone, in other stacks: the most negative of five caps of unknown dose (Kirsch et al., Applied Physics Letters, 2008), whose shifts were 0.25 to 0.6 V in size (Sivasubramani et al., VLSI Symposium 2007).", "limits": "There is no silicon channel, gate metal or fixed charge, and the layer was put at the interface by hand. The potentials have no explicit long-range electrostatics. PET-MAD's energies favour large dipoles more than r²SCAN's do, so it probably exaggerates differences between layers. The slab's free faces can set its gap. The melt's height is fixed by an assumed volume for each oxide, which the added thickness mostly repeats.", "note": "This is one small glass. Its step scatters from glass to glass by 0.6 to 1.2 V, depending on the layer, so only the mean of many is a prediction. A state's shares are as the DFT code divides it among the atoms, and another division would give other shares.", "zero_of_the_shifts": "The blank only adds HfO₂ to HfO₂, which should shift nothing, yet its vacuum step lies 0.26 ± 0.05 V from that of the stack with no layer, for an unknown cause. So the zero of these shifts is unsure by about that much, and those from the blank were mostly more negative than the measured ones.", "threshold_shift_of_all_cells_V": {"mean": -1.185, "standard_error": 0.085, "cells": 127, "mean_from_the_stack_with_no_layer": -0.909}, "r2SCAN": {"vacuum_step_hafnia_less_silica_eV": -1.304, "slab_gap_eV": 3.728, "highest_filled_state_shares": {"Si": 0.05, "O": 0.94, "Hf": 0.0, "Sr": 0.01}, "lowest_empty_state_shares": {"Si": 0.0, "O": 0.39, "Hf": 0.61, "Sr": 0.0}, "threshold_shift_V": -0.114, "largest_force_left_eV_per_angstrom": 0.109, "dopants": {"Sr": {"effective_coordination_number": 4.88, "oxygen_bond_angstrom": 2.484, "share_of_its_oxygens_on_Si": 0.54, "share_of_its_oxygens_on_Hf": 0.46}}, "Si_O_Si_bridges": 44, "oxygens_on_one_Si": 8, "O_O_bonds": 0}, "structure_from_the_learned_potentials": {"cell_angstrom": [10.5, 10.5, 29.0], "elements": "Si O O Si Si Si Si O O Si Si O Si O O O O O O Si O O Si O O O O Si O Si O Si O O O O O O Si O O O Si O Si O Si Si O Si O Si Si O O Si O O O O O O O Si O Si O O O O O O O O O Hf Hf Hf O O O Hf O Hf O Hf O Hf Hf Hf O O O Hf O O Hf Hf O O Hf Hf O O O Hf O O Hf O O Hf O O O O O Hf Hf O O Hf O O Hf O O Hf Hf O O O O O O O O O O O Hf O O O O O Sr Sr Sr Sr Sr O O O O Sr Sr Sr O O", "tags": "0001100000110101011101100110010111110111010011111000110111100100101010101212122222122221221121121121212111221112112121221122122221112112112111221111111111111111", "positions_angstrom": [[0.76, 0.581, 5.82], [4.452, 4.374, 7.986], [8.65, 3.185, 6.709], [3.824, 2.51, 10.936], [9.854, 4.738, 10.484], [4.683, 7.5, 6.519], [5.706, 1.906, 5.912], [0.191, 9.733, 6.526], [2.17, 0.05, 5.167], [8.631, 1.666, 6.12], [6.214, 6.92, 10.572], [4.668, 6.789, 10.128], [9.533, 9.768, 7.669], [0.33, 1.526, 13.076], [4.379, 6.017, 5.906], [10.123, 3.297, 11.299], [1.183, 1.844, 6.745], [1.194, 10.417, 11.119], [4.679, 0.906, 14.028], [7.887, 0.371, 12.342], [5.341, 3.475, 5.648], [6.677, 0.58, 11.287], [4.623, 2.584, 13.662], [3.704, 10.429, 7.422], [3.813, 7.754, 7.875], [2.478, 2.034, 11.685], [0.816, 5.554, 10.766], [9.352, 4.511, 7.313], [2.787, 3.875, 6.009], [9.684, 2.672, 12.738], [4.206, 8.718, 5.529], [3.995, 10.043, 13.416], [10.25, 9.912, 9.079], [7.606, 9.887, 13.546], [5.408, 9.97, 9.272], [4.443, 9.84, 11.846], [7.197, 1.58, 5.37], [6.352, 6.339, 12.046], [3.18, 4.405, 8.985], [8.769, 5.589, 11.187], [8.646, 0.603, 7.362], [3.601, 4.045, 10.486], [1.56, 3.396, 6.956], [2.054, 3.38, 8.502], [3.369, 7.141, 9.274], [3.166, 3.057, 14.192], [1.238, 7.078, 11.222], [1.595, 0.868, 12.341], [2.326, 7.858, 10.273], [7.62, 7.162, 7.668], [9.89, 1.242, 5.127], [4.726, 0.668, 8.452], [5.735, 9.858, 10.854], [7.769, 4.747, 19.552], [8.622, 8.436, 7.665], [10.371, 9.678, 10.638], [7.096, 6.74, 9.172], [4.109, 1.599, 9.642], [4.953, 2.618, 12.072], [9.582, 4.357, 8.909], [0.354, 4.46, 6.677], [10.448, 8.091, 11.003], [4.675, 0.869, 5.192], [4.265, 4.461, 6.361], [9.101, 10.21, 11.454], [3.661, 10.243, 5.797], [2.533, 5.844, 8.823], [8.454, 5.859, 7.084], [1.626, 6.988, 12.772], [5.608, 1.663, 7.529], [8.271, 1.88, 12.818], [6.298, 7.531, 6.781], [10.326, 8.482, 16.371], [6.587, 1.54, 23.871], [9.958, 6.732, 18.174], [5.149, 1.539, 22.345], [6.243, 1.313, 18.566], [10.405, 5.035, 22.341], [6.262, 10.288, 22.058], [9.032, 5.034, 23.809], [3.736, 6.795, 21.866], [10.399, 1.539, 22.342], [7.244, 9.919, 18.828], [5.147, 8.541, 22.351], [3.734, 10.292, 21.863], [7.735, 10.288, 23.443], [8.994, 3.279, 21.858], [3.351, 6.845, 19.614], [7.737, 6.787, 23.444], [7.738, 3.284, 23.441], [2.039, 10.284, 18.03], [2.158, 7.233, 17.837], [3.776, 8.544, 23.823], [9.285, 6.644, 16.151], [5.012, 5.031, 20.18], [8.987, 6.789, 21.859], [3.399, 10.223, 19.745], [8.898, 10.446, 19.77], [1.335, 8.54, 23.87], [10.202, 5.021, 20.254], [2.485, 6.789, 23.448], [9.153, 3.32, 19.748], [6.27, 3.288, 22.05], [10.273, 1.532, 20.244], [7.801, 1.77, 19.714], [3.675, 3.308, 19.677], [1.021, 3.287, 22.05], [6.593, 5.035, 23.871], [1.054, 1.513, 18.542], [4.916, 1.528, 20.21], [5.684, 3.272, 14.622], [2.486, 3.287, 23.444], [2.516, 2.82, 17.878], [2.162, 8.564, 19.969], [1.014, 6.789, 22.057], [4.752, 8.54, 20.121], [1.012, 10.29, 22.057], [8.871, 6.575, 19.797], [2.482, 10.29, 23.447], [9.028, 8.539, 23.814], [4.74, 10.381, 18.142], [5.851, 8.515, 18.206], [3.778, 1.54, 23.82], [3.743, 3.286, 21.862], [6.206, 5.242, 18.386], [6.262, 6.79, 22.06], [1.341, 5.036, 23.87], [10.399, 8.54, 22.343], [5.154, 5.036, 22.346], [4.762, 6.685, 18.061], [10.177, 3.018, 18.063], [9.84, 8.547, 20.055], [8.984, 10.29, 21.856], [2.54, 5.003, 19.635], [2.396, 1.526, 20.037], [6.588, 8.538, 23.873], [0.422, 5.831, 15.485], [5.283, 3.297, 18.209], [1.335, 1.542, 23.872], [7.135, 7.137, 19.027], [0.733, 8.575, 18.287], [9.712, 3.719, 13.928], [3.781, 5.038, 23.815], [9.028, 1.534, 23.816], [7.544, 5.359, 16.777], [8.307, 7.327, 14.666], [7.83, 3.277, 15.435], [1.415, 4.592, 13.418], [8.188, 9.917, 15.863], [8.5, 7.556, 12.365], [1.208, 4.934, 17.651], [6.898, 1.436, 16.744], [6.602, 8.511, 10.924], [10.03, 0.006, 18.162], [4.112, 8.74, 14.315], [5.908, 7.084, 14.436], [4.124, 1.877, 16.303], [1.789, 8.041, 14.926], [6.415, 8.468, 16.401], [2.364, 10.414, 13.42]]}, "structure_after_r2SCAN": {"cell_angstrom": [10.5, 10.5, 29.0], "elements": "Si O O Si Si Si Si O O Si Si O Si O O O O O O Si O O Si O O O O Si O Si O Si O O O O O O Si O O O Si O Si O Si Si O Si O Si Si O O Si O O O O O O O Si O Si O O O O O O O O O Hf Hf Hf O O O Hf O Hf O Hf O Hf Hf Hf O O O Hf O O Hf Hf O O Hf Hf O O O Hf O O Hf O O Hf O O O O O Hf Hf O O Hf O O Hf O O Hf Hf O O O O O O O O O O O Hf O O O O O Sr Sr Sr Sr Sr O O O O Sr Sr Sr O O", "tags": "0001100000110101011101100110010111110111010011111000110111100100101010101212122222122221221121121121212111221112112121221122122221112112112111221111111111111111", "positions_angstrom": [[0.76, 0.581, 5.82], [4.452, 4.374, 7.986], [8.65, 3.185, 6.709], [3.962, 2.493, 10.987], [9.926, 4.579, 10.486], [4.683, 7.5, 6.519], [5.706, 1.906, 5.912], [0.191, 9.733, 6.526], [2.17, 0.05, 5.167], [8.631, 1.666, 6.12], [6.367, 6.982, 10.607], [4.808, 6.849, 10.162], [9.533, 9.768, 7.669], [0.515, 1.359, 13.07], [4.379, 6.017, 5.906], [10.276, 3.102, 11.216], [1.183, 1.844, 6.745], [1.292, 10.309, 11.033], [4.68, 0.982, 13.984], [8.038, 0.257, 12.429], [5.341, 3.475, 5.648], [6.937, 0.576, 11.281], [4.814, 2.672, 13.699], [3.704, 10.429, 7.422], [3.813, 7.754, 7.875], [2.66, 1.915, 11.749], [0.856, 5.468, 10.662], [9.352, 4.511, 7.313], [2.787, 3.875, 6.009], [9.909, 2.542, 12.708], [4.206, 8.718, 5.529], [4.192, 10.081, 13.338], [10.164, 10.043, 9.1], [7.636, 9.792, 13.627], [5.524, 10.017, 9.237], [4.671, 9.894, 11.792], [7.197, 1.58, 5.37], [6.566, 6.469, 12.1], [3.205, 4.364, 9.012], [8.858, 5.314, 11.34], [8.646, 0.603, 7.362], [3.611, 4.003, 10.522], [1.56, 3.396, 6.956], [2.054, 3.38, 8.502], [3.492, 7.13, 9.304], [3.464, 3.406, 14.112], [1.232, 7.018, 11.054], [1.747, 0.714, 12.273], [2.431, 7.828, 10.295], [7.62, 7.162, 7.668], [9.89, 1.242, 5.127], [4.726, 0.668, 8.452], [5.956, 9.902, 10.79], [8.926, 4.711, 19.576], [8.622, 8.436, 7.665], [10.421, 9.614, 10.594], [7.188, 6.712, 9.186], [4.163, 1.598, 9.661], [5.13, 2.649, 12.077], [9.582, 4.357, 8.909], [0.354, 4.46, 6.677], [10.454, 7.987, 10.662], [4.675, 0.869, 5.192], [4.265, 4.461, 6.361], [9.287, 10.008, 11.658], [3.661, 10.243, 5.797], [2.636, 5.836, 8.891], [8.454, 5.859, 7.084], [1.418, 7.017, 12.638], [5.608, 1.663, 7.529], [8.507, 1.739, 12.93], [6.298, 7.531, 6.781], [11.218, 8.454, 16.488], [7.712, 1.498, 23.953], [11.037, 6.598, 18.183], [6.274, 1.496, 22.427], [7.34, 1.309, 18.648], [11.529, 4.992, 22.423], [7.386, 10.245, 22.14], [10.157, 4.991, 23.891], [4.86, 6.752, 21.948], [11.524, 1.496, 22.424], [8.36, 9.908, 18.912], [6.271, 8.498, 22.433], [4.858, 10.25, 21.945], [8.859, 10.245, 23.525], [10.118, 3.236, 21.94], [4.411, 6.764, 19.684], [8.862, 6.744, 23.525], [8.862, 3.241, 23.523], [3.163, 10.215, 18.101], [3.211, 7.147, 17.925], [4.901, 8.502, 23.905], [10.097, 6.601, 16.257], [6.104, 4.998, 20.279], [10.112, 6.746, 21.941], [4.476, 10.148, 19.86], [10.035, 10.426, 19.827], [2.46, 8.497, 23.952], [11.336, 5.0, 20.361], [3.609, 6.746, 23.53], [10.333, 3.303, 19.819], [7.395, 3.245, 22.132], [11.409, 1.497, 20.332], [8.98, 1.763, 19.66], [4.802, 3.243, 19.721], [2.146, 3.244, 22.132], [7.718, 4.992, 23.953], [2.204, 1.472, 18.62], [6.072, 1.515, 20.299], [6.002, 3.037, 14.695], [3.611, 3.244, 23.526], [3.724, 2.676, 17.91], [3.258, 8.501, 20.05], [2.138, 6.746, 22.139], [5.854, 8.497, 20.227], [2.136, 10.247, 22.139], [10.025, 6.527, 19.856], [3.607, 10.247, 23.529], [10.153, 8.496, 23.896], [5.831, 10.347, 18.313], [6.948, 8.496, 18.382], [4.902, 1.497, 23.901], [4.867, 3.243, 21.944], [7.286, 5.216, 18.525], [7.387, 6.747, 22.142], [2.465, 4.994, 23.952], [11.523, 8.497, 22.425], [6.278, 4.994, 22.428], [5.853, 6.673, 18.192], [11.404, 3.024, 18.171], [10.966, 8.493, 20.082], [10.108, 10.247, 21.938], [3.645, 4.91, 19.602], [3.524, 1.485, 20.134], [7.713, 8.495, 23.955], [1.139, 5.76, 15.448], [6.448, 3.278, 18.311], [2.46, 1.5, 23.954], [8.291, 7.111, 19.054], [1.805, 8.508, 18.309], [10.015, 3.642, 13.842], [4.906, 4.995, 23.897], [10.152, 1.491, 23.898], [8.469, 5.33, 16.816], [9.177, 7.481, 14.782], [8.179, 3.34, 15.368], [1.641, 4.601, 13.284], [9.078, 9.909, 15.778], [8.868, 7.329, 12.422], [2.418, 4.843, 17.443], [7.752, 1.346, 16.721], [6.824, 8.564, 10.842], [11.171, -0.005, 18.244], [4.464, 8.848, 14.304], [6.521, 7.639, 14.512], [5.151, 1.304, 16.36], [2.197, 7.97, 14.664], [7.239, 8.639, 16.502], [2.532, 10.214, 13.296]]}, "run_times": ["melt and quench of 2 cells with the learned potential PET-MAD, 64 runs (160 atoms): 2,060 to 5,392 s each on 4 vCPUs (AMD EPYC, Intel Xeon).", "r²SCAN relaxation, 127 runs (160 atoms): 83 to 706 s each on 16 vCPUs (AMD EPYC, Intel Xeon).", "HSE06 single point, 4 runs (160 atoms): 406 to 810 s each on 16 vCPUs (AMD EPYC, Intel Xeon)."]}